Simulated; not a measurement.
{"formula": "Ce4Fe3B6", "space_group": "R-3m", "property": "orbital make-up of the electronic states", "method": {"name": "r²SCAN, with Löwdin's projections of the states", "program": "our DFT code", "known_error": "In our tests on 61 crystals, our DFT code and VASP agreed within 0.05 eV on a centre and 1 point on a share nine times in ten, but another choice of orbitals often changes a share by 10 to 60% of itself, and typically moves a centre by 0.1 eV, or by 0.3 for an early metal's d and 0.7 for a metal's p."}, "notes": ["Our DFT code projects the states on free atoms' orbitals, made orthogonal by Löwdin's method, and our own script averages over energy, so counts and shares are approximate.", "A shell's centre is the mean energy of the middle 80% of its filled states, over all its element's atoms, and its marks are the means around their 10% and 90% points. Its count includes its share of the bonds, so a formally empty shell has one too.", "Energies are from the Fermi level, and states are counted down to −12 eV, or −17 for Ce 5d and B 2p. A shell may have gaps between its marks, so its centre is a mean and needn't be a level. Weight in a distant band can pull a mark far out, and the centre too.", "Densities of states are of both spins, and are converged to about 5%, except beside narrow peaks and in dips. Those at the Fermi level are averaged over about 0.1 eV, so beside a steep edge they take in its tail.", "The rest of the states lies in shells that aren't named, such as most elements' outer s, or in no orbital, as between the atoms. Most metals' empty p shells aren't projected on, so their neighbours' counts and shares take in part of that weight.", "The d shell of Ce is wide enough to take in part of the neighbours' states, so its weight in the filled states and at the Fermi level can be too high.", "These states are calculated without spin–orbit coupling, which would split Ce 4f.", "The remaining notes are on the crystal's structure and ground state.", "r²SCAN leaves the 4f electron of trivalent Ce at the Fermi level, which can make an insulator a metal. A partly filled 4f shell has several states in r²SCAN, and a calculation can end in one that is up to 0.1 eV per atom above the lowest. r²SCAN puts the magnetic metals Cr, Fe and Co too low in energy beside many of their compounds, so one that has been made can seem unstable, most of all where that element is among its competing phases.", "r²SCAN can give a metal moments that are too large, or that the real one lacks, and can choose the wrong order."], "values": {"filled_shells": {"Ce 5d": {"electrons_per_atom": 2.5, "centre_eV": -2.51, "lower_mark_eV": -7.1, "upper_mark_eV": -0.7}, "Ce 4f": {"electrons_per_atom": 1.1, "centre_eV": -0.78, "lower_mark_eV": -2.6, "upper_mark_eV": -0.1}, "Fe 3d": {"electrons_per_atom": 6.6, "centre_eV": -2.51, "lower_mark_eV": -4.4, "upper_mark_eV": -0.7}, "B 2p": {"electrons_per_atom": 2.4, "centre_eV": -4.55, "lower_mark_eV": -9.0, "upper_mark_eV": -1.5}}, "states_at_the_fermi_level_per_eV_per_atom": 0.64, "mean_states_per_eV_per_atom_in_ranges_from_the_fermi_level": {"−1.5 to 0 eV": 0.78, "−0.3 to 0 eV": 0.67, "0 to 0.3 eV": 0.91, "0 to 1.5 eV": 2.55}, "shares_at_the_fermi_level_percent": {"Ce 4f": 55, "Fe 3d": 21, "Ce 5d": 15, "B 2p": 4, "the rest": 5}, "states_at_the_fermi_level_per_eV_per_atom_of_its_element": {"Ce 5d": 0.32, "Ce 4f": 1.15, "Fe 3d": 0.58, "B 2p": 0.051}}, "structure": {"cell": {"a": 5.264, "c": 22.427}, "sites": [["Ce", "6c", 0, 0, 0.2591], ["Ce", "6c", 0, 0, 0.4071], ["Fe", "3a", 0, 0, 0], ["Fe", "6c", 0, 0, 0.1117], ["B", "18g", 0.3319, 0, 0.5]], "relaxed_in": "r²SCAN", "starting_structure": "a calculated one from the Materials Project"}, "ground_state": {"method": "r²SCAN", "program": "our DFT code", "energy_above_hull_meV_per_atom": 18, "magnetic_order": "antiferromagnetic"}, "notes_on_the_results": {"notes": ["Within 1.5 eV of the Fermi level the density of states, per eV and atom and averaged over about 0.1 eV, is highest (3.80) at +0.60 eV. Within 1.5 eV of the Fermi level it is lowest (0.46) at −0.50 eV."]}, "run_times": {"this_property": ["Our DFT code, r²SCAN single point with density of states (26 atoms, 8×8×8 k-mesh, 15×15×15 k-mesh for the density of states, spin-polarised): 3.1 min on 16 vCPUs (AMD EPYC)."]}}